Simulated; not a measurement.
{"formula": "NaSbS2", "space_group": "C2/c", "property": "Seebeck coefficient against doping and temperature", "of": {"carriers": "electrons"}, "method": {"name": "Boltzmann equation at a constant relaxation time, on r²SCAN's bands with spin–orbit coupling", "program": "The DFT code and BoltzTraP2 26.3.1", "known_error": "In our only tests with gaps over 1 eV in r²SCAN, on three oxides and TiCoSb, whose gaps reach 2.2 eV, it fell short of all 14 measured coefficients, typically by a third."}, "notes": ["Each mass is that of one parabolic band with as many electrons and the same conductivity or Seebeck coefficient.", "While one sign of carrier conducts, the coefficient depends on how the relaxation time changes with energy, and not on its length. The second set of values has scattering in proportion to the density of states, which in doped crystals missed measurements by more, nearly always falling short, and sometimes had the wrong sign.", "The highest power factor is sought among the dopings of 10¹⁷ to 10²¹ per cm³ that give the coefficient the carriers' own sign, and leave the Fermi level within 0.5 eV of the gap.", "Doping only moves the Fermi level in the static crystal's bands, which is crude at 10²¹ per cm³. Phonon drag and polarons are left out, and whether the crystal can be so doped or so heated isn't calculated.", "The remaining notes are on the crystal's structure and ground state.", "The gap in r²SCAN is typically 20 to 30% too narrow, by our tests."], "caution": "Some of these results are doubtful; see the notes after them.", "structure": {"cell": {"a": 8.285, "b": 8.328, "c": 6.863, "beta": 124.58}, "sites": [["Na", "4e", 0, 0.1343, 0.25], ["Sb", "4e", 0, 0.6015, 0.25], ["S", "8f", 0.2213, 0.4114, 0.2407]], "relaxed_in": "r²SCAN", "starting_structure": "a measured one from the Crystallography Open Database"}, "values": {"net_doping_per_cm3": [1e+18, 1e+19, 1e+20, 1e+21], "seebeck_coefficient_microvolt_per_K": {"300 K": [-570, -374, -192, -53], "600 K": [-664, -466, -271, -98], "900 K": [-703, -512, -315, -128]}, "seebeck_coefficient_with_scattering_by_density_of_states_microvolt_per_K": {"300 K": [-461, -273, -140, -32], "600 K": [-603, -406, -223, -71], "900 K": [-623, -466, -274, -103]}, "seebeck_coefficient_by_axis_microvolt_per_K": {"best conducting": {"300 K": [-578, -382, -197, -52], "600 K": [-666, -468, -272, -96], "900 K": [-703, -512, -314, -126]}, "second": {"300 K": [-564, -368, -188, -55], "600 K": [-662, -464, -270, -100], "900 K": [-705, -512, -316, -131]}, "third": {"300 K": [-508, -318, -174, -61], "600 K": [-658, -462, -275, -107], "900 K": [-631, -517, -322, -133]}}, "conductivity_over_relaxation_time_1e18_per_ohm_m_s": {"300 K": [0.054, 0.54, 5.3, 56], "600 K": [0.054, 0.54, 5.4, 55], "900 K": [0.055, 0.54, 5.4, 54]}, "conductivity_over_relaxation_time_by_axis_1e18_per_ohm_m_s": {"best conducting": {"300 K": [0.081, 0.81, 8.3, 90], "600 K": [0.085, 0.85, 8.6, 88], "900 K": [0.086, 0.86, 8.6, 85]}, "second": {"300 K": [0.077, 0.77, 7.4, 77], "600 K": [0.075, 0.75, 7.5, 76], "900 K": [0.075, 0.75, 7.5, 75]}, "third": {"300 K": [0.0029, 0.027, 0.21, 2.5], "600 K": [0.0023, 0.023, 0.22, 2.5], "900 K": [0.0024, 0.023, 0.23, 2.4]}}, "undoped_seebeck_coefficient_microvolt_per_K": {"600 K": -37, "900 K": -101}, "undoped_seebeck_coefficient_with_scattering_by_density_of_states_microvolt_per_K": {"600 K": 766, "900 K": 476}, "undoped_seebeck_coefficient_by_axis_microvolt_per_K": {"best conducting": {"600 K": -81, "900 K": -130}, "second": {"600 K": -189, "900 K": -218}, "third": {"600 K": 887, "900 K": 612}}, "undoped_conductivity_over_relaxation_time_1e18_per_ohm_m_s": {"600 K": 8.9e-05, "900 K": 0.0071}, "undoped_conductivity_over_relaxation_time_by_axis_1e18_per_ohm_m_s": {"best conducting": {"600 K": 0.00013, "900 K": 0.011}, "second": {"600 K": 0.00011, "900 K": 0.0087}, "third": {"600 K": 2.4e-05, "900 K": 0.0018}}, "undoped_carriers_of_each_sign_per_cm3": {"600 K": 790000000000000.0, "900 K": 6.7e+16}, "fermi_level_above_the_conduction_band_bottom_eV": {"300 K": [-0.09, -0.03, 0.04, 0.22], "600 K": [-0.25, -0.13, 0.0, 0.21], "900 K": [-0.43, -0.25, -0.06, 0.19]}, "conductivity_mass_in_electron_masses": {"300 K": [0.52, 0.53, 0.53, 0.5], "600 K": [0.52, 0.52, 0.52, 0.51], "900 K": [0.52, 0.52, 0.52, 0.52]}, "seebeck_mass_in_electron_masses": {"300 K": [1.8, 1.8, 1.9, 1.8], "600 K": [1.9, 1.9, 1.9, 1.8], "900 K": [1.8, 1.8, 1.8, 1.6]}, "highest_power_factor_over_relaxation_time_1e10_W_per_m_K2_s": {"300 K": 22, "600 K": 58, "900 K": 92}, "doping_at_that_power_factor_per_cm3": {"300 K": 2e+20, "600 K": 5e+20, "900 K": 7e+20}, "seebeck_coefficient_at_that_power_factor_microvolt_per_K": {"300 K": -130, "600 K": -142, "900 K": -158}, "gap_of_these_bands_eV": 1.15}, "ground_state": {"method": "r²SCAN", "program": "dft", "energy_above_hull_meV_per_atom": 0, "magnetic_order": "none"}, "notes_on_the_results": {"notes": ["The bands have a gap of 1.15 eV, against a gap of 1.20 eV without spin–orbit coupling.", "Within 0.3 eV of their bottom, the conduction bands have minima at the zone-boundary point k = (0, 1, 0) (one valley) and at the zone-boundary point k = (1, 0, −0.5) (one valley, 0.07 eV higher). Here k is in the reciprocal axes of the conventional cell. Valleys with a barrier of under 15 meV between them count as one. Where two bands cross, the interpolation can make the crossing look like a valley.", "The sums count the calculated bands' states within 1.2 eV of the band edges, with BoltzTraP2's limit on the Fermi function's argument (fd._FD_XMAX) set to 60. For the second set, our script finds the mean squared velocity at each energy in bins of 0.005 meV, on up to eight randomly shifted k-meshes.", "BoltzTraP2 interpolated the bands from 658 k-points that symmetry leaves distinct, and misses further points near the edges by about 2 meV. As a check, the sums were repeated with those further points in the interpolation, with other random shifts. That changes the given tables of Seebeck coefficients and conductivities by 2% or less, with a coefficient's size taken as at least 86 μV/K and at most 500.", "At 900 K and light doping, the undoped crystal's own electrons and holes shrink the second set's values. Those values then hang on the gap.", "The undoped values hang on the gap, and the coefficient above all on the assumption that electrons and holes have the same relaxation time. At 600 and 900 K the two sets disagree even in its sign, so the bands alone don't settle it. At 600 and 900 K they hold only for a perfect crystal, since a real one's defects can outnumber so few carriers. At 300 K so few carriers cross the gap that they aren't given.", "The values without an axis are for grains of all orientations side by side. In so low a symmetry the axes are the conductivity's principal ones, which are found anew at each doping and temperature. It can conduct under 5% as well along the third as it does at best, so the coefficient there is of little use, and a few carriers of the other sign can set it.", "The remaining notes are on the crystal's structure and ground state.", "The crystal's relaxation began in space group P-1 with 8 atoms in the primitive cell, and ended within 0.03 Å of the higher symmetry of space group C2/c."]}, "run_times": {"this_property": ["r²SCAN+SOC single point with band energies, 3 runs (8 atoms, 4×4×4 k-mesh): from 19 s (bands at 122 k-points) to 41 s (bands at 307 k-points) on 16 vCPUs (AMD EPYC), summing to 88 s.", "BoltzTraP2, band interpolation and Boltzmann transport, 2 runs (8 atoms, 6 bands): 26 s (658 irreducible k-points) and 35 s (694 irreducible k-points) on 4 vCPUs (AMD EPYC).", "BoltzTraP2, band interpolation and search for valleys (8 atoms, 6 bands, 658 irreducible k-points): 7 s on 4 vCPUs (Intel Xeon).", "Together these used 28 vCPU-minutes."]}}